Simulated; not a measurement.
{"formula": "Ca2Cu2Au", "space_group": "C2/m", "property": "plasma frequency and Fermi velocity", "method": {"name": "r²SCAN", "program": "The DFT code and BoltzTraP2 26.3.1", "known_error": "In our tests on 28 metals, its plasma frequencies missed the measured ones by 13% in the median and were mostly too high, most of all in the magnets Fe and FeSn, at 1.7 and 2.6 times the measured."}, "notes": ["BoltzTraP2 interpolated the bands from 6282 irreducible k-points. The sums over the Fermi surface are at 300 K, without spin–orbit coupling. The plasma frequency is Drude's, unscreened. All electrons are taken to have one mean free path λ, which isn't calculated. Correlations that make electrons heavier are left out."], "values": {"plasma_frequency_eV": 3.91, "rms_fermi_velocity_1e5_m_per_s": 5.43, "resistivity_times_mean_free_path_1e-16_ohm_m2": 19.0, "lowest_plasma_frequency_eV": 3.42, "highest_plasma_frequency_eV": 4.21, "resistivity_times_mean_free_path_along_best_axis_1e-16_ohm_m2": 16.8, "resistivity_times_mean_free_path_along_worst_axis_1e-16_ohm_m2": 23.9}, "structure": {"cell": {"a": 10.484, "b": 4.326, "c": 10.715, "beta": 117.02}, "sites": [["Ca", "4i", 0.0182, 0, 0.3398], ["Ca", "4i", 0.197, 0, 0.1165], ["Cu", "4i", 0.3692, 0, 0.4472], ["Cu", "4i", 0.4887, 0, 0.1061], ["Au", "4i", 0.2761, 0, 0.6596]], "relaxed_in": "r²SCAN", "starting_structure": "a calculated one from the Alexandria database"}, "ground_state": {"method": "r²SCAN", "program": "dft", "energy_above_hull_meV_per_atom": 82, "magnetic_order": "none"}, "notes_on_the_results": {"notes": ["The plasma frequency is 4.21 eV at 13° from the normal to the ab plane, 4.05 along b and 3.42 at 13° from a, with a root mean square of 3.91. On their own k-mesh, these sums have 0.43 states per eV and atom at the Fermi level.", "The resistivity times λ is 16.8 × 10⁻¹⁶ Ω m² along b, 17.7 at 10° from [101] and 23.9 at 11° from [10−1], with a harmonic mean of 19.0."]}, "run_times": {"this_property": ["r²SCAN single point with band energies, 15 runs (10 atoms, 240 k-points): from 13 s (bands at 128 k-points) to 91 s (bands at 1,047 k-points) on 16 vCPUs, summing to 8.7 min.", "BoltzTraP2, band interpolation and Boltzmann transport, 4 runs (10 atoms, 5 bands): from 6 s (128 irreducible k-points) to 17 s (1,876 irreducible k-points) on 4 vCPUs (Intel Xeon), summing to 39 s.", "BoltzTraP2, band interpolation and Boltzmann transport (10 atoms, 5 bands, 6,282 irreducible k-points): 2.7 min on 32 vCPUs (AMD EPYC).", "Together these used 3.8 vCPU-hours."]}}